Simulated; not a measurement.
{"formula": "Mg3NiO4", "space_group": "Pm-3m", "property": "altermagnetism and spin splitting", "method": {"name": "r²SCAN+U (U = 2.4 eV on Ni)", "program": "dft", "known_error": "Its classing of a given order agreed with a second analysis for all 137 antiferromagnets in our tests, so it is as sure as the calculated order and structure."}, "notes": ["In the calculated order, spins are opposed in all of the Ni–Ni pairs at 4.20 Å and in none at 5.94 Å. The real crystal's pattern can be another.", "The remaining notes are on the crystal's structure and ground state.", "In our tests on oxides of divalent Mn or Ni, the gap in r²SCAN with a U was mostly too narrow, by up to 1.8 eV.", "r²SCAN+U can choose the wrong magnetic order, or give one to a crystal that really has none."], "structure": {"cell": {"a": 4.201}, "sites": [["Mg", "3c", 0, 0.5, 0.5], ["Ni", "1a", 0, 0, 0], ["O", "1b", 0.5, 0.5, 0.5], ["O", "3d", 0.5, 0, 0]], "relaxed_in": "r²SCAN+U (U = 2.4 eV on Ni)", "starting_structure": "a calculated one from the Materials Project"}, "values": {"is_altermagnet": false, "largest_spin_moment_within_a_sphere_μB": 1.65}, "ground_state": {"method": "r²SCAN+U", "program": "dft", "energy_above_hull_meV_per_atom": 0, "magnetic_order": "antiferromagnetic"}, "notes_on_the_results": {"notes": ["It isn't an altermagnet, since a translation takes one spin's atoms to the other's, which makes the two spins' bands the same at every k-point. None of the orders that were searched is one."]}}